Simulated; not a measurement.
{"formula": "Zr2Pd9Au", "space_group": "P4/mmm", "property": "electric field gradients and quadrupole couplings", "method": {"name": "r²SCAN", "program": "our DFT code", "known_error": "These runs use's own PAW data, which differ from the ground state's."}, "notes": ["The gradients are for atoms at rest. Vzz is the tensor's principal value of largest size. A coupling is the size of eQVzz/h, for the isotope's tabulated quadrupole moment Q (Stone, IAEA, INDC(NDS)-0833, 2021). A site's number counts its element's sites in the structure's order.", "Spin–orbit coupling is left out, which can move the gradients at and beside Au. In our tests it moved some heavy elements' by next to nothing, and Bi's in Bi₂Se₃ by over half.", "At Pd1, Pd2, Pd3 and Pd4, a coarser mesh of k-points may change the gradient by up to a quarter, or by 0.04 × 10²¹ V/m² where it is small."], "caution": "Some of these results are doubtful; see the notes after them.", "values": {"sites": {"Zr": {"Vzz_1e21_V_per_m2": null}, "Pd1": {"Vzz_1e21_V_per_m2": 0.63, "asymmetry": 0.0, "isotope": "105Pd", "quadrupole_coupling_size_MHz": 10.1, "highest_NQR_line_MHz": 3.02}, "Pd2": {"Vzz_1e21_V_per_m2": -9.38, "asymmetry": 0.4, "isotope": "105Pd", "quadrupole_coupling_size_MHz": 150, "highest_NQR_line_MHz": 43.6}, "Pd3": {"Vzz_1e21_V_per_m2": -10.1, "asymmetry": 0.0, "isotope": "105Pd", "quadrupole_coupling_size_MHz": 162, "highest_NQR_line_MHz": 48.6}, "Pd4": {"Vzz_1e21_V_per_m2": -5.61, "asymmetry": 0.34, "isotope": "105Pd", "quadrupole_coupling_size_MHz": 89.5, "highest_NQR_line_MHz": 26.3}, "Au": {"Vzz_1e21_V_per_m2": 4.11, "asymmetry": 0.0, "Vzz_axis": "along c", "isotope": "197Au", "quadrupole_coupling_size_MHz": 54.4, "highest_NQR_line_MHz": 27.2}}}, "structure": {"cell": {"a": 3.989, "c": 11.986}, "sites": [["Zr", "2g", 0, 0, 0.3286], ["Pd", "1c", 0.5, 0.5, 0], ["Pd", "2e", 0, 0.5, 0.5], ["Pd", "2h", 0.5, 0.5, 0.3358], ["Pd", "4i", 0, 0.5, 0.1711], ["Au", "1a", 0, 0, 0]], "relaxed_in": "r²SCAN", "starting_structure": "a calculated one from the Alexandria database"}, "ground_state": {"method": "r²SCAN", "program": "our DFT code", "energy_above_hull_meV_per_atom": 0, "magnetic_order": "none"}, "notes_on_the_results": {"notes": ["In 10²¹ V/m², Vzz comes out as −0.15 (asymmetry 0.00) at Zr. That isn't given as a value, since it changes much with the k-points.", "At Au, a coarser mesh of k-points changes the gradient by 6%.", "By Löwdin's projections in our DFT code, Au's d orbitals hold 9.72 electrons, and dxy + dx²−y² − (dxz + dyz)/2 − dz² is 0.00, with z along the axis of Vzz. These counts move charge from anions to cations, so they compare only between sites with like neighbours, and to about 0.03 electron. A positive imbalance makes Vzz more positive, but uneven p orbitals, which aren't counted, often outweigh it.", "The gradient at Pd1, Pd2, Pd3 and Pd4 is what is left of large parts that cancel. In our repeats of gradients over 0.3 × 10²¹ V/m² that passed our other checks, our DFT code's and VASP's sizes differed by over a quarter at 3 of 36 sites of Pd.", "The gradient at Au is less sure than the known error says. Those of linear gold(I) were 11 to 38% too small, and those of square-planar gold(III) up to 1.9 mm/s off, most of all where the measured one is near zero."]}, "run_times": {"this_property": ["Our DFT code, r²SCAN single point with electric field gradients (12 atoms, 968 k-points): 63 s on 4 vCPUs (Intel Xeon).", "Our DFT code, r²SCAN single point with electric field gradients on a coarser k-mesh as a check (12 atoms, 486 k-points): 21 s on 4 vCPUs (Intel Xeon).", "Our DFT code, r²SCAN single point (12 atoms, 486 k-points): 33 s on 4 vCPUs (AMD EPYC).", "Together these used 7.8 vCPU-minutes."]}}